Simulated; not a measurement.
{"formula": "RhBe", "space_group": "Pm-3m", "property": "Bader charges", "method": {"name": "r²SCAN, with Bader's analysis of the density", "program": "our DFT code", "known_error": "In our tests on over 100 crystals, our DFT code's and VASP's mean charges of an element differed by 0.01 e in the median, and by about 0.3 e at most, in perchlorates, where our DFT code's match a calculation with all the electrons."}, "notes": ["A Bader charge is not an oxidation state: in a salt it's usually smaller, and in an alloy it also counts how the atoms share the space.", "Our own script averages the atoms' charges, and gives any maximum of the density on a bond between two like atoms of a non-metal or metalloid to those atoms.", "Electrons between the atoms, as in an electride, count as an atom's unless the density has a maximum there."], "values": {"mean_charges_e": {"Rh": -1.57, "Be": 1.57}, "mean_basin_volumes_Å3": {"Rh": 19.1, "Be": 2.0}}, "structure": {"cell": {"a": 2.764}, "sites": [["Rh", "1a", 0, 0, 0], ["Be", "1b", 0.5, 0.5, 0.5]], "relaxed_in": "r²SCAN", "starting_structure": "a calculated one from the Materials Project"}, "ground_state": {"method": "r²SCAN", "program": "our DFT code", "energy_above_hull_meV_per_atom": 0, "magnetic_order": "none"}, "run_times": {"this_property": ["Our DFT code, r²SCAN single point with Bader charges (2 atoms, 9,826 k-points): 3 s on 4 vCPUs (AMD EPYC)."]}}